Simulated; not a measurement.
{"formula": "SrGa2Sn", "space_group": "Pnma", "property": "electric field gradients and quadrupole couplings", "method": {"name": "r²SCAN", "program": "dft", "known_error": "In our tests on 74 crystals, 83 quadrupole couplings of various elements lay typically 10% from the measured ones, and within 25% four times in five, though small ones can be far off."}, "notes": ["The gradients are for atoms at rest. Vzz is the tensor's principal value of largest size. A coupling is the size of eQVzz/h, for the isotope's tabulated quadrupole moment Q (Stone, IAEA, INDC(NDS)-0833, 2021). A site's number counts its element's sites in the structure's order.", "Spin–orbit coupling is left out, which can move the gradients at and beside Sn. In our tests it moved some heavy elements' by next to nothing, and Bi's in Bi₂Se₃ by over half."], "caution": "Some of these results are doubtful; see the notes after them.", "values": {"sites": {"Sr": {"Vzz_1e21_V_per_m2": -0.96, "asymmetry": 0.19, "isotope": "87Sr", "quadrupole_coupling_size_MHz": 7.07, "highest_NQR_line_MHz": 1.17}, "Ga1": {"Vzz_1e21_V_per_m2": -4.19, "asymmetry": 0.98, "isotope": "69Ga", "quadrupole_coupling_size_MHz": 17.3, "highest_NQR_line_MHz": 9.95}, "Ga2": {"Vzz_1e21_V_per_m2": -4.23, "asymmetry": 0.89, "Vzz_axis": "at 48° to its shortest bond (to Ga)", "isotope": "69Ga", "quadrupole_coupling_size_MHz": 17.5, "highest_NQR_line_MHz": 9.83}, "Sn": {"Vzz_1e21_V_per_m2": 10.1, "asymmetry": 0.33}}}, "structure": {"cell": {"a": 7.489, "b": 4.672, "c": 11.609}, "sites": [["Sr", "4c", 0.1347, 0.25, 0.1357], ["Ga", "4c", 0.032, 0.25, 0.6601], ["Ga", "4c", 0.1775, 0.25, 0.8541], ["Sn", "4c", 0.1503, 0.25, 0.432]], "relaxed_in": "r²SCAN", "starting_structure": "a calculated one from the Alexandria database"}, "ground_state": {"method": "r²SCAN", "program": "dft", "energy_above_hull_meV_per_atom": 68, "magnetic_order": "none"}, "notes_on_the_results": {"notes": ["By Löwdin's projections, Ga1's p orbital along the axis of Vzz holds 0.74 electrons, and the two across it 0.71 each on average; Ga2's p orbital along the axis of Vzz holds 0.86 electrons, and the two across it 0.70 each on average. These counts move charge from anions to cations, so they compare only between sites with like neighbours, and to about 0.03 electron. In our tests an imbalance of under 0.2 electron followed the gradient poorly.", "At Sr and Sn, a coarser mesh of k-points may change the gradient by up to a quarter, or by 0.04 × 10²¹ V/m² where it is small.", "Where the asymmetry is near 1, Vzz's sign and axis say little."]}, "run_times": {"this_property": ["r²SCAN single point with electric field gradients, 2 runs (16 atoms): 23 s (240 k-points) and 61 s (462 k-points) on 16 vCPUs (Intel Xeon).", "r²SCAN single point (16 atoms, 240 k-points): 32 s on 16 vCPUs (Intel Xeon).", "Together these used 31 vCPU-minutes."]}}